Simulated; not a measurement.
{"material": "amorphous SiO₂/largely crystalline HfO₂ with an oxide layer of 75% Ba and 25% Ta", "family": "dipole layers between amorphous silica and largely crystalline hafnia", "design": {"dopant": "Ta", "codopant": "Ba", "share": 75}, "added_cations_1e14_per_cm2": {"Ba": 5.44, "Ta": 1.81}, "method": "Learned potentials made this structure. NEP89 quenched the two films, and PET-MAD relaxed them, and then, with every mass set to 25 u, melted the middle of the stack at 5000 K, held it at 3200 K for 4.5 ps, cooled it to 1400 K in 9 ps and then to 100 K, and relaxed it. r²SCAN at 500 eV (PAW, Γ point, dipole correction) then relaxed it for up to 12 steps, towards 0.12 eV/Å. Atoms tagged 0 stayed where the potentials put them, and those tagged 2 moved as one body. The undoped stacks' and crystalline oxides' values were calculated beforehand in the DFT code, with the same PAW files. A threshold shift is the vacuum step of a blank, which is the same stack with a layer of HfO₂, less this stack's.", "check_against_measurements": "This method missed its check: for six elements, differences between mean shifts were 0.32 V off, where 0.25 was allowed and predicting no change gives 0.44. That supports a large change's direction, and not its size. The other quantities are unchecked. No measured shift was compared for Ba.", "limits": "There is no silicon channel, gate metal or fixed charge, and the layer was put at the interface by hand. The potentials have no explicit long-range electrostatics. PET-MAD's energies favour large dipoles more than r²SCAN's do, so it probably exaggerates differences between layers. The slab's free faces can set its gap. The melt's height is fixed by an assumed volume for each oxide, which the added thickness mostly repeats.", "note": "This is one small glass. Its step scatters from glass to glass by 0.6 to 1.2 V, depending on the layer, so only the mean of many is a prediction. A state's shares are as the DFT code divides it among the atoms, and another division would give other shares.", "zero_of_the_shifts": "The blank only adds HfO₂ to HfO₂, which should shift nothing, yet its vacuum step lies 0.26 ± 0.05 V from that of the stack with no layer, for an unknown cause. So the zero of these shifts is unsure by about that much, and those from the blank were mostly more negative than the measured ones.", "threshold_shift_of_all_cells_V": {"mean": -1.09, "standard_error": 0.079, "cells": 127, "mean_from_the_stack_with_no_layer": -0.825}, "r2SCAN": {"vacuum_step_hafnia_less_silica_eV": 0.448, "slab_gap_eV": 3.083, "highest_filled_state_shares": {"O": 0.96, "Si": 0.0, "Hf": 0.0, "Ta": 0.01, "Ba": 0.03}, "lowest_empty_state_shares": {"O": 0.62, "Si": 0.36, "Hf": 0.0, "Ta": 0.0, "Ba": 0.01}, "threshold_shift_V": -1.196, "largest_force_left_eV_per_angstrom": 0.21, "dopants": {"Ba": {"effective_coordination_number": 5.14, "oxygen_bond_angstrom": 2.688, "share_of_its_oxygens_on_Si": 0.4, "share_of_its_oxygens_on_Hf": 0.48}, "Ta": {"effective_coordination_number": 4.53, "oxygen_bond_angstrom": 1.923, "share_of_its_oxygens_on_Si": 0.1, "share_of_its_oxygens_on_Hf": 0.5}}, "Si_O_Si_bridges": 45, "oxygens_on_one_Si": 6, "O_O_bonds": 0}, "structure_from_the_learned_potentials": {"cell_angstrom": [10.5, 10.5, 30.0], "elements": "O Si Si O Si Si O O O O O O O O Si Si O Si O O Si O Si O O O O O O O O O Si Si Si Si O Si O O O O O O O O O Si Si Si O O Si O Si Si Si O O Si O Si O O O O O O O O Si O O O O Hf O Hf Hf O O Hf O O Hf O O O O O O O O O Hf O O O O Hf Hf O Hf Hf Hf O O Hf O Hf O O Hf Hf Hf O Hf O Hf Hf O Hf O O O O O O O O O O O O Hf O O Hf O O Hf Hf O O O Ta O O O Ba O Ba O Ba Ta O O O Ba O Ba O Ba", "tags": "0011110101001001111010101000011110000011100111111000010001011110000010012121122121112112222211121212122112222122222112121111111221211112222112121111111111111111111", "positions_angstrom": [[3.792, 8.636, 7.872], [7.759, 6.128, 6.139], [0.146, 1.345, 9.612], [7.668, 8.492, 17.024], [0.325, 8.604, 9.277], [1.237, 7.6, 12.073], [2.529, 9.743, 5.943], [4.083, 5.066, 10.05], [0.84, 8.974, 7.746], [9.67, 7.41, 9.189], [9.82, 1.981, 8.275], [0.315, 0.647, 6.255], [1.397, 5.963, 12.323], [5.934, 2.507, 5.849], [5.158, 8.145, 8.614], [4.92, 9.901, 10.919], [8.394, 3.619, 12.078], [3.071, 1.136, 9.36], [3.383, 4.282, 12.4], [5.305, 6.587, 8.231], [0.701, 3.337, 15.539], [7.894, 6.068, 7.75], [4.522, 5.175, 11.61], [7.062, 10.428, 5.803], [6.705, 2.9, 9.996], [6.581, 5.103, 5.691], [7.075, 1.338, 8.001], [5.059, 8.904, 5.566], [7.426, 7.683, 5.73], [5.164, 8.495, 10.153], [4.937, 9.402, 12.442], [3.503, 0.076, 10.511], [7.425, 4.091, 10.854], [0.003, 4.905, 6.278], [1.467, 10.311, 7.028], [2.9, 5.617, 6.072], [6.392, 8.9, 7.871], [5.436, 4.038, 6.156], [0.639, 3.422, 12.343], [4.544, 6.68, 12.168], [9.717, 1.842, 10.822], [0.161, 3.307, 6.125], [8.515, 2.015, 5.952], [6.116, 4.718, 11.66], [10.404, 8.14, 12.726], [1.715, 1.864, 10.081], [1.324, 8.021, 10.44], [9.721, 2.598, 12.268], [6.13, 1.563, 9.273], [7.073, 1.446, 6.382], [10.377, 5.223, 7.877], [4.625, 1.343, 8.58], [3.629, 8.592, 6.236], [8.434, 5.043, 9.962], [6.535, 8.962, 6.232], [9.963, 1.967, 6.655], [4.356, 5.309, 8.496], [1.041, 1.754, 15.557], [9.2, 5.596, 5.557], [1.776, 4.473, 12.876], [2.578, 8.249, 12.787], [4.174, 8.026, 13.016], [10.415, 10.171, 9.73], [1.372, 5.433, 5.604], [4.016, 4.548, 5.485], [2.956, 5.472, 7.698], [5.168, 4.098, 7.772], [2.117, 0.875, 8.102], [9.233, 1.532, 13.354], [3.246, 7.139, 5.664], [9.157, 5.873, 8.73], [6.136, 0.429, 10.506], [4.34, 7.698, 24.515], [2.571, 6.944, 18.734], [0.842, 0.012, 24.47], [6.088, 0.287, 20.387], [4.293, 1.454, 20.709], [0.842, 3.892, 22.98], [4.342, 9.144, 22.993], [9.557, 1.682, 18.58], [6.094, 5.307, 22.498], [2.585, 5.611, 20.384], [7.846, 6.731, 20.624], [2.714, 1.699, 18.642], [4.341, 3.891, 22.982], [7.499, 3.624, 17.12], [6.394, 6.564, 18.548], [6.094, 0.057, 22.508], [0.841, 5.257, 24.455], [7.839, 0.011, 24.469], [7.844, 5.258, 24.455], [2.592, 5.306, 22.499], [4.646, 4.418, 16.762], [9.562, 4.179, 18.958], [2.556, 0.32, 20.359], [7.839, 2.454, 24.511], [1.012, 3.928, 17.024], [7.839, 7.698, 24.514], [5.756, 10.397, 15.74], [6.091, 6.554, 24.085], [7.876, 8.183, 19.092], [4.34, 2.452, 24.513], [0.842, 9.145, 22.995], [0.861, 3.081, 18.965], [7.88, 2.884, 19.116], [2.592, 2.777, 22.698], [9.592, 8.031, 22.703], [7.842, 9.145, 22.994], [9.59, 0.057, 22.513], [6.151, 5.58, 20.47], [6.091, 8.03, 22.702], [2.591, 0.058, 22.511], [9.591, 6.552, 24.085], [9.59, 1.31, 24.094], [2.591, 6.553, 24.085], [0.862, 9.452, 20.765], [9.605, 5.598, 20.372], [0.842, 2.454, 24.51], [9.63, 0.342, 20.348], [6.091, 1.306, 24.092], [2.64, 9.507, 18.784], [0.816, 8.152, 18.917], [0.828, 6.712, 20.516], [2.679, 4.198, 18.994], [0.854, 4.189, 20.786], [7.84, 4.148, 20.837], [6.01, 1.671, 18.829], [9.59, 2.778, 22.699], [4.346, 0.01, 24.467], [4.592, 7.891, 14.538], [4.342, 5.257, 24.455], [4.432, 6.697, 20.441], [9.553, 6.922, 18.695], [7.876, 1.422, 20.56], [4.275, 8.213, 19.051], [9.592, 5.306, 22.498], [6.09, 2.778, 22.699], [7.84, 3.893, 22.98], [2.592, 8.032, 22.703], [4.344, 4.18, 20.915], [4.324, 2.879, 19.306], [2.591, 1.308, 24.093], [7.891, 9.425, 20.829], [0.842, 7.698, 24.514], [4.267, 9.439, 20.835], [6.196, 8.639, 15.741], [7.474, 8.62, 14.359], [9.572, 9.484, 18.85], [4.651, 8.098, 17.07], [3.208, 0.273, 16.476], [9.743, 3.863, 15.044], [7.439, 3.132, 14.606], [6.073, 9.279, 19.052], [9.661, 10.498, 16.443], [6.274, 5.091, 17.221], [6.036, 4.137, 19.077], [6.866, 5.982, 15.704], [0.759, 8.311, 16.899], [8.505, 9.668, 12.347], [0.848, 1.503, 20.415], [2.855, 6.228, 16.253], [1.77, 4.285, 14.501], [9.416, 6.552, 15.921]]}, "structure_after_r2SCAN": {"cell_angstrom": [10.5, 10.5, 30.0], "elements": "O Si Si O Si Si O O O O O O O O Si Si O Si O O Si O Si O O O O O O O O O Si Si Si Si O Si O O O O O O O O O Si Si Si O O Si O Si Si Si O O Si O Si O O O O O O O O Si O O O O Hf O Hf Hf O O Hf O O Hf O O O O O O O O O Hf O O O O Hf Hf O Hf Hf Hf O O Hf O Hf O O Hf Hf Hf O Hf O Hf Hf O Hf O O O O O O O O O O O O Hf O O Hf O O Hf Hf O O O Ta O O O Ba O Ba O Ba Ta O O O Ba O Ba O Ba", "tags": "0011110101001001111010101000011110000011100111111000010001011110000010012121122121112112222211121212122112222122222112121111111221211112222112121111111111111111111", "positions_angstrom": [[3.792, 8.636, 7.872], [7.759, 6.128, 6.139], [0.159, 1.397, 9.63], [7.799, 9.617, 16.835], [0.327, 8.643, 9.269], [1.313, 7.723, 11.972], [2.529, 9.743, 5.943], [4.104, 5.156, 10.058], [0.84, 8.974, 7.746], [9.692, 7.418, 9.187], [9.82, 1.981, 8.275], [0.315, 0.647, 6.255], [1.451, 6.087, 11.994], [5.934, 2.507, 5.849], [5.158, 8.145, 8.614], [4.933, 9.936, 10.878], [8.376, 3.623, 12.12], [3.074, 1.155, 9.35], [3.404, 4.399, 12.38], [5.305, 6.587, 8.231], [0.79, 3.86, 15.439], [7.894, 6.068, 7.75], [4.558, 5.29, 11.624], [7.062, 10.428, 5.803], [6.714, 2.925, 9.996], [6.581, 5.103, 5.691], [7.075, 1.338, 8.001], [5.059, 8.904, 5.566], [7.426, 7.683, 5.73], [5.164, 8.512, 10.141], [4.95, 9.515, 12.397], [3.506, 0.094, 10.482], [7.436, 4.11, 10.883], [0.003, 4.905, 6.278], [1.467, 10.311, 7.028], [2.9, 5.617, 6.072], [6.392, 8.9, 7.871], [5.436, 4.038, 6.156], [0.68, 3.583, 12.305], [4.648, 6.77, 12.246], [9.774, 1.925, 10.858], [0.161, 3.307, 6.125], [8.515, 2.015, 5.952], [6.131, 4.777, 11.631], [10.483, 8.28, 12.597], [1.735, 1.912, 10.055], [1.426, 8.158, 10.35], [9.787, 2.72, 12.318], [6.129, 1.596, 9.268], [7.073, 1.446, 6.382], [10.377, 5.223, 7.877], [4.625, 1.343, 8.58], [3.629, 8.592, 6.236], [8.454, 5.037, 9.962], [6.535, 8.962, 6.232], [9.963, 1.967, 6.655], [4.356, 5.309, 8.496], [1.365, 2.362, 15.529], [9.2, 5.596, 5.557], [1.792, 4.703, 12.752], [2.639, 8.286, 12.775], [4.248, 8.161, 13.042], [10.402, 10.225, 9.7], [1.372, 5.433, 5.604], [4.016, 4.548, 5.485], [2.956, 5.472, 7.698], [5.168, 4.098, 7.772], [2.117, 0.875, 8.102], [9.42, 1.618, 13.409], [3.246, 7.139, 5.664], [9.157, 5.873, 8.73], [6.157, 0.446, 10.458], [4.46, 8.847, 24.337], [2.743, 8.024, 18.607], [0.962, 1.162, 24.292], [6.207, 1.431, 20.203], [4.438, 2.582, 20.52], [0.962, 5.042, 22.802], [4.462, 10.293, 22.815], [9.672, 2.831, 18.484], [6.214, 6.457, 22.321], [2.71, 6.7, 20.216], [7.919, 7.874, 20.431], [2.828, 2.796, 18.515], [4.461, 5.041, 22.804], [7.633, 4.838, 16.893], [6.322, 7.726, 18.397], [6.214, 1.206, 22.331], [0.961, 6.407, 24.277], [7.959, 1.161, 24.292], [7.964, 6.408, 24.277], [2.712, 6.455, 22.321], [4.728, 5.404, 16.533], [9.682, 5.366, 18.702], [2.682, 1.415, 20.19], [7.959, 3.603, 24.333], [1.011, 4.711, 16.811], [7.959, 8.848, 24.336], [5.966, 11.32, 15.393], [6.211, 7.703, 23.907], [7.998, 9.332, 18.911], [4.46, 3.601, 24.335], [0.962, 10.295, 22.818], [0.967, 4.115, 18.844], [8.011, 4.01, 18.959], [2.712, 3.927, 22.52], [9.712, 9.18, 22.526], [7.962, 10.294, 22.816], [9.71, 1.207, 22.336], [6.24, 6.73, 20.302], [6.211, 9.18, 22.524], [2.711, 1.208, 22.333], [9.711, 7.702, 23.907], [9.71, 2.46, 23.916], [2.711, 7.703, 23.907], [0.976, 10.571, 20.597], [9.698, 6.714, 20.213], [0.962, 3.603, 24.332], [9.746, 1.448, 20.154], [6.211, 2.456, 23.914], [2.742, 10.577, 18.625], [0.961, 9.214, 18.792], [0.947, 7.817, 20.341], [2.767, 5.318, 18.768], [0.948, 5.299, 20.605], [7.982, 5.288, 20.641], [6.135, 2.809, 18.588], [9.71, 3.928, 22.522], [4.466, 1.159, 24.289], [4.679, 8.241, 14.554], [4.462, 6.407, 24.278], [4.533, 7.833, 20.364], [9.632, 8.027, 18.585], [7.969, 2.568, 20.388], [4.424, 9.292, 18.899], [9.712, 6.455, 22.32], [6.21, 3.928, 22.521], [7.96, 5.042, 22.803], [2.712, 9.181, 22.525], [4.439, 5.301, 20.712], [4.423, 3.997, 19.121], [2.711, 2.458, 23.915], [8.033, 10.573, 20.622], [0.962, 8.848, 24.336], [4.393, 10.567, 20.64], [6.35, 9.478, 15.593], [7.392, 9.41, 14.067], [9.739, 10.58, 18.631], [4.679, 9.309, 16.868], [3.56, 1.26, 16.392], [9.753, 3.997, 14.967], [7.434, 3.07, 14.879], [6.195, 10.43, 18.867], [10.004, 10.996, 15.98], [6.287, 6.18, 17.063], [6.151, 5.271, 18.898], [6.956, 7.314, 15.772], [0.913, 9.039, 16.766], [8.646, 9.889, 12.106], [0.974, 2.603, 20.28], [2.81, 7.179, 16.167], [1.712, 4.829, 14.358], [9.589, 6.678, 16.294]]}, "run_times": ["melt and quench of 2 cells with the learned potential PET-MAD, 64 runs (163 atoms): 2,052 to 5,131 s each on 4 vCPUs (AMD EPYC, Intel Xeon).", "r²SCAN relaxation, 128 runs (163 atoms): 124 to 1,197 s each on 16 vCPUs (AMD EPYC, Intel Xeon).", "HSE06 single point, 4 runs (163 atoms): 412 to 1,347 s each on 16 vCPUs (AMD EPYC, Intel Xeon)."]}